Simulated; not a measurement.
{"guest": "Zr", "face": "NiSi(111)", "about": "Zr in place of Ni, from the face inwards. That bears on whether it gathers at the face of a growing film of NiSi, or is buried in it. The face was cut from the crystal with a = 5.16, b = 3.36, c = 5.60 Å, with Ni and Si outermost.", "method": "Plane-wave PAW DFT in VASP 6.6.1, with its usual datasets at 450 eV. rev-vdW-DF2 made the structures, from the proposals of the learned potential PET-MAD. RPBE, BEEF-vdW and r²SCAN+rVV10 are single points on those, with all lengths scaled to each one's own lattice. The face is an ideal one, in a small cell with no other defect, and energies are electronic unless they say otherwise. The slab is Ni36Si40, 10.7 Å thick with its lowest 26 atoms held, in a cell of 0.77 nm² by 24.3 Å. Its k-mesh is 2×3 shifted for structures and 4×5 shifted for energies, which are extrapolated from a Gaussian smearing of 0.2 eV, and have a dipole correction. The slab's runs have no spin, and each state was tested for a magnet from one start in rev-vdW-DF2. As the clean slab relaxed, an atom moved by 0.33 Å from the ideal cut. Against rev-vdW-DF2's, lengths are +1.0% in RPBE, +0.5% in BEEF-vdW, -0.8% in r²SCAN+rVV10. The guest is counted from solid Zr, and the atom that it replaces from ferromagnetic solid Ni, which needn't be in equilibrium with this compound.", "search": "One Ni atom was replaced in each of 4 of its planes. At each site, PET-MAD relaxed 32 starts up to 1.5 Å off the site, and DFT the lowest one or two that stayed within 2.4 Å of it and left the other atoms on theirs. Any structure in which whole planes of the film had slid was set aside, even if lower, since these values are for the unfaulted film. The guest may be lower between the atoms, on top of the face, or where a neighbour has filled the site, none of which is sought here, and nor is any barrier.", "known_errors": ["Our check against measurements, mostly quoted ones, had only lone atoms in pure metals, with no halogen and only two on a lattice site. It added the interstitials' zero-point energies. For the deepest H's energy against the enthalpy of solution in the bulk, in 14 cases (H), rev-vdW-DF2 was off by a mean 0.11 eV (24% of their mean size), and by 21% in the changes between them, which met our mark. The first figure is 42% in RPBE, 52% in BEEF-vdW and 23% in r²SCAN+rVV10. For the face's state against the deepest, beside the enthalpy of segregation, in 15 cases (C, S, Si and H), rev-vdW-DF2 was off by a mean 0.29 eV (23% of their mean size), and by 56% in the changes between them, which missed our mark. The first figure is 25% in RPBE, 25% in BEEF-vdW and 30% in r²SCAN+rVV10. Those on a lattice site were off by 0.70 eV (50%) and 0.75 eV (79%), against measurements that we had marked beforehand as weak.", "In random samples, the differences between a case's states and tops moved by a mean 0.01 eV (1% of their mean size) and at most 0.10 eV, in 174 cases, with two more k-points each way in rev-vdW-DF2. Lone atoms' formation energies then moved by a mean 0.01 eV (1% of their mean size) and at most 0.14 eV, in 171 cases. The Bader charges' grid wasn't tested.", "Our DFT code, a second code with its own datasets, differed on the energies between states and tops by a mean 0.02 eV (1% of their mean size) and at most 0.14 eV, in 122 cases, and in r²SCAN+rVV10 by a mean 0.02 eV (1% of their mean size) and at most 0.15 eV, in 122 cases. It didn't repeat the formation energies.", "On lattice sites, a larger slab moved those differences in rev-vdW-DF2 by a mean 0.11 eV (13% of their mean size) and at most 0.53 eV, in 18 cases, and the formation energies by a mean 0.09 eV (5% of their mean size) and at most 0.59 eV, in 20 cases.", "Between the atoms, a larger slab moved those differences in rev-vdW-DF2 by a mean 0.08 eV (4% of their mean size) and at most 0.37 eV, in 9 cases, and the formation energies by a mean 0.05 eV (4% of their mean size) and at most 0.20 eV, in 9 cases.", "With three times the starts, on the same potential, 1 of 119 states and 1 of 15 tops were new or over 0.05 eV lower."], "sites": [{"site_under_the_outermost_atoms_Å": 0.3, "the_guest_lies": "beside or over the vacancy, rather than in it", "formation_energy_eV": {"rev-vdW-DF2": -0.07, "RPBE": -0.19, "BEEF-vdW": -0.3, "r²SCAN+rVV10": -0.33, "range": "0.26 eV, 117% of their mean size", "signs": "agree"}, "energy_over_that_at_4.0_Å_eV": {"rev-vdW-DF2": -1.97, "RPBE": -2.0, "BEEF-vdW": -2.12, "r²SCAN+rVV10": -2.52, "range": "0.55 eV, 26% of their mean size", "signs": "agree"}, "in_rev-vdW-DF2": {"move_off_the_site_Å": 1.08, "height_over_the_clean_face's_outermost_atoms_Å": -0.32, "nearest_neighbours_Å": {"Si": [2.53, 2.67, 2.76, 2.86, 2.88], "Ni": [3.04]}, "bader_charge_e": 1.34, "largest_move_of_a_film_atom_Å": 1.42, "it_and_its_neighbours_Å": "Zr 0.00 0.00 -0.32; Si 0.34 0.87 -2.67; Si -2.61 0.45 0.00; Si 2.45 1.12 0.32; Si 1.49 -2.43 -0.48; Si 0.27 2.87 -0.29; Ni -0.63 -2.76 -1.41"}}, {"site_under_the_outermost_atoms_Å": 0.5, "outcome": "No minimum was found with the guest on that site. DFT's starts ended 3 with one of the film's atoms moved by over 1.5 Å."}, {"site_under_the_outermost_atoms_Å": 1.7, "the_guest_lies": "beside or over the vacancy, rather than in it", "formation_energy_eV": {"rev-vdW-DF2": 0.66, "RPBE": 0.57, "BEEF-vdW": 0.53, "r²SCAN+rVV10": 0.63, "range": "0.13 eV, 22% of their mean size", "signs": "agree"}, "energy_over_that_at_4.0_Å_eV": {"rev-vdW-DF2": -1.25, "RPBE": -1.24, "BEEF-vdW": -1.28, "r²SCAN+rVV10": -1.56, "range": "0.32 eV, 24% of their mean size", "signs": "agree"}, "in_rev-vdW-DF2": {"move_off_the_site_Å": 0.89, "height_over_the_clean_face's_outermost_atoms_Å": -0.92, "nearest_neighbours_Å": {"Ni": [2.52, 2.93, 3.01], "Si": [2.64, 2.64, 2.7, 2.76, 2.83, 2.95]}, "bader_charge_e": 1.35, "largest_move_of_a_film_atom_Å": 1.33, "it_and_its_neighbours_Å": "Zr 0.00 0.00 -0.92; Ni 2.12 -1.20 -1.56; Si -0.06 2.52 -0.14; Si -2.34 1.09 -0.35; Si 1.36 0.32 -3.23; Si -0.74 -1.80 1.04; Si -1.97 -1.38 -2.42; Ni -2.58 -1.20 -0.21; Si -1.67 1.65 -2.72; Ni 0.53 2.47 -2.56"}}, {"site_under_the_outermost_atoms_Å": 4.0, "the_guest_lies": "in the site", "formation_energy_eV": {"rev-vdW-DF2": 1.9, "RPBE": 1.81, "BEEF-vdW": 1.81, "r²SCAN+rVV10": 2.19, "range": "0.38 eV, 20% of their mean size", "signs": "agree"}, "in_rev-vdW-DF2": {"move_off_the_site_Å": 0.46, "height_over_the_clean_face's_outermost_atoms_Å": -3.66, "nearest_neighbours_Å": {"Si": [2.53, 2.54, 2.59, 2.6, 2.68, 2.73, 3.08], "Ni": [2.66, 2.69, 2.73, 2.92]}, "bader_charge_e": 1.2, "largest_move_of_a_film_atom_Å": 0.48, "it_and_its_neighbours_Å": "Zr 0.00 0.00 -3.66; Si 1.95 1.47 -2.97; Si -1.91 -0.55 -2.08; Si 1.43 -1.95 -2.71; Si -0.61 1.25 -5.85; Ni -2.36 1.08 -4.24; Si -0.78 -2.03 -5.22; Ni -0.01 1.30 -1.31; Ni 1.78 1.04 -5.46; Si 1.74 -1.28 -5.34; Ni -0.92 -2.65 -2.84; Si -1.35 2.62 -2.77"}}], "doubts": ["Some of these results are doubtful; see the notes after them."], "notes_on_the_results": {"doubts": ["The state at 0.3 Å has one of the film's atoms 1.4 Å off its site, so its energy includes that rearrangement.", "The state at 1.7 Å has a whole plane of the film shifted sideways by 0.3 Å, so its energy may depend on the slab's size.", "The state at 1.7 Å isn't the lowest that was found. A structure with one of the film's atoms moved by over 1.5 Å lies 0.07 eV lower, in rev-vdW-DF2 on the structures' mesh, and such structures weren't sought for themselves.", "The state at 4.0 Å isn't the lowest that was found. A structure with one of the film's atoms moved by over 1.5 Å lies 0.77 eV lower, in rev-vdW-DF2 on the structures' mesh, and such structures weren't sought for themselves."]}, "run_times": ["rev-vdW-DF2 single points on a crystal at several volumes in VASP, 3 runs (1 to 8 atoms): 289 to 1,259 s each on 16 vCPUs (AMD EPYC, Intel Xeon).", "RPBE single points on a crystal at several volumes in VASP, 3 runs (1 to 8 atoms): 41 to 200 s each on 16 vCPUs (AMD EPYC, Intel Xeon).", "BEEF-vdW single points on a crystal at several volumes in VASP, 3 runs (1 to 8 atoms): 356 to 592 s each on 16 vCPUs (AMD EPYC, Intel Xeon).", "r²SCAN+rVV10 single points on a crystal at several volumes in VASP, 3 runs (1 to 8 atoms): 106 to 719 s each on 16 vCPUs (AMD EPYC).", "a search with the learned potential PET-MAD, 5 runs (76 atoms): 60 to 122 s each on 16 vCPUs (AMD EPYC).", "rev-vdW-DF2 relaxation of a slab in VASP, with the learned potential PET-MAD choosing the steps, 12 runs (76 atoms): 619 to 3,006 s each on 16 vCPUs (AMD EPYC, Intel Xeon).", "rev-vdW-DF2 single point on a slab in VASP, with Bader's charges by critic2, 5 runs (76 atoms): 773 to 1,202 s each on 16 vCPUs (AMD EPYC).", "RPBE, BEEF-vdW and r²SCAN+rVV10 single points on a slab in VASP, 4 runs (76 atoms): 3,671 to 5,999 s each on 16 vCPUs (AMD EPYC).", "rev-vdW-DF2 test for spin in VASP, 4 runs (76 atoms): 4,757 to 5,348 s each on 16 vCPUs (AMD EPYC, Intel Xeon)."]}